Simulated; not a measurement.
{"material": "amorphous Ge₀.₉Sm₀.₁O₁.₉₅ on GaN", "family": "amorphous insulators on GaN and silicon carbide", "design": {"channel": "GaN", "host": "Ge", "guest": "Sm", "share": 0.1, "nitrogen": 0}, "what": "one periodic stack of amorphous Ge₀.₉Sm₀.₁O₁.₉₅ and GaN(0001), with two interfaces", "formula": "Ga120Sm4Ge36H18N120O87", "method": "Quenched from the melt with the learned potential PET-MAD, and partly relaxed in r²SCAN (our DFT code) with the channel's inner planes held. The barriers use this stack's line-up, HSE06 edges for the channel, and dielectric-dependent PBE0 edges for the vibrating glass. The channel is two mirrored halves, whose backs are capped with hydrogen and face each other across a gap.", "check_against_measurements": {"summary": "Barriers for holes were compared with 18 photoemission values from three groups, mostly of simple oxides on GaN. A change of insulator within one group's values was 0.63 eV off, against 1.03 eV for predicting no change, but among the metal oxides alone it was hardly better than predicting no change. Barriers for electrons failed the same check (1.6 eV off, no better than no change), and oxynitrides, the interface's own dipole and the other properties are unchecked.", "properties": {"barrier for holes": {"bar": "missed, with an error in a change of 0.63 eV, where 0.5 was allowed and predicting no change gives 1.03", "least_change_taken_as_resolved": "0.65 eV"}}, "failed": {"barrier for electrons": "an error in a change of 1.63 eV, against a bar of 0.50 and 1.60 for predicting no change"}}, "known_limit": "Against 12 measured cases on GaN and SiC, ten of this method's conduction edges were within about 0.8 eV, as often high as low. MgO's was about 3 eV too low, and that of an oxide of Al and Ti 1.5 eV too high. So a change in the barrier for electrons between insulators was no better than predicting none. Where our DFT code holds a lanthanide's 4f shell in the core, it uses pslibrary's PAW files with an added f projector. That projector was set by agreement with VASP, so a repeat in VASP isn't wholly independent.", "caveats": ["The learned potential treated Sm as Y. DFT has Sm with its 4f shell in the core, so the edges leave out any 4f levels.", "By our own rule, a cell is partly crystallised if its cations' strongest Bragg peak is over half a perfect crystal's. Glassy ones have 0.15 to 0.4 of it, and some lie between.", "The hybrid's gaps of these glasses can miss those of real films by about 2 eV either way. Silica's is 9.9 eV against a measured 8.9 (Afanas'ev and Stesmans, 2000), and MgO's barriers on GaN are 2.3 eV for holes and 0.1 for electrons, against a measured 1.2 and 2.8 (Supardan and colleagues, 2019)."], "quench_ps": 13.8, "partly_crystallised": false, "strongest_bragg_peak_of_the_cations": 0.318, "barriers_ev": {"electrons": 0.838, "holes": 2.291}, "r2scan_gap_at_one_k_point_ev": 2.408, "largest_force_left_ev_angstrom": 0.068, "structure_from_learned_potential": {"lattice_angstrom": [[9.567, 5.524, 0.0], [-9.567, 5.524, 0.0], [0.0, 0.0, 50.592]], "sites_fractional": [["Ga", 0.9963, 0.4966, 0.5517], ["Ga", 0.1624, 0.8306, 0.5546], ["Ga", 0.0003, 0.9986, 0.5549], ["Ga", 0.163, 0.3334, 0.5551], ["Ga", 0.3351, 0.6648, 0.5543], ["Ga", 0.3326, 0.1652, 0.5537], ["Ga", 0.499, 0.4999, 0.5531], ["Ga", 0.6676, 0.8359, 0.5553], ["Ga", 0.4956, 0.999, 0.554], ["Ga", 0.6699, 0.334, 0.5547], ["Ga", 0.8356, 0.6679, 0.5553], ["Ga", 0.831, 0.1675, 0.5549], ["N", 0.1677, 0.6641, 0.5421], ["N", 0.3291, 0.9958, 0.5414], ["N", 0.1653, 0.1678, 0.5424], ["N", 0.3318, 0.4976, 0.5414], ["N", 0.4987, 0.8315, 0.5419], ["N", 0.5023, 0.3337, 0.5422], ["N", 0.6682, 0.6691, 0.5427], ["N", 0.8337, 0.0025, 0.5425], ["N", 0.6651, 0.1663, 0.5416], ["N", 0.8323, 0.5012, 0.5409], ["N", 0.9977, 0.8331, 0.5412], ["N", 0.9956, 0.329, 0.5411], ["Ga", 0.1674, 0.6669, 0.5034], ["Ga", 0.3326, 0.9989, 0.5032], ["Ga", 0.1662, 0.1668, 0.5037], ["Ga", 0.3328, 0.4996, 0.5031], ["Ga", 0.4999, 0.8329, 0.5035], ["Ga", 0.5007, 0.3331, 0.5034], ["Ga", 0.6677, 0.6677, 0.5038], ["Ga", 0.8334, 0.0004, 0.5038], ["Ga", 0.6668, 0.1667, 0.5034], ["Ga", 0.8327, 0.5002, 0.5029], ["Ga", 0.9994, 0.8332, 0.5033], ["Ga", 0.9992, 0.3318, 0.5029], ["N", 0.0, 0.5, 0.4906], ["N", 0.1667, 0.8333, 0.4906], ["N", 0.0, 0.0, 0.4906], ["N", 0.1667, 0.3333, 0.4906], ["N", 0.3333, 0.6667, 0.4906], ["N", 0.3333, 0.1667, 0.4906], ["N", 0.5, 0.5, 0.4906], ["N", 0.6667, 0.8333, 0.4906], ["N", 0.5, 0.0, 0.4906], ["N", 0.6667, 0.3333, 0.4906], ["N", 0.8333, 0.6667, 0.4906], ["N", 0.8333, 0.1667, 0.4906], ["Ga", 0.0, 0.5, 0.4519], ["Ga", 0.1667, 0.8333, 0.4519], ["Ga", 0.0, 0.0, 0.4519], ["Ga", 0.1667, 0.3333, 0.4519], ["Ga", 0.3333, 0.6667, 0.4519], ["Ga", 0.3333, 0.1667, 0.4519], ["Ga", 0.5, 0.5, 0.4519], ["Ga", 0.6667, 0.8333, 0.4519], ["Ga", 0.5, 0.0, 0.4519], ["Ga", 0.6667, 0.3333, 0.4519], ["Ga", 0.8333, 0.6667, 0.4519], ["Ga", 0.8333, 0.1667, 0.4519], ["N", 0.1667, 0.6667, 0.4393], ["N", 0.3333, 1.0, 0.4393], ["N", 0.1667, 0.1667, 0.4393], ["N", 0.3333, 0.5, 0.4393], ["N", 0.5, 0.8333, 0.4393], ["N", 0.5, 0.3333, 0.4393], ["N", 0.6667, 0.6667, 0.4393], ["N", 0.8333, 1.0, 0.4393], ["N", 0.6667, 0.1667, 0.4393], ["N", 0.8333, 0.5, 0.4393], ["N", 0.0, 0.8333, 0.4393], ["N", 1.0, 0.3333, 0.4393], ["Ga", 0.1667, 0.6667, 0.4006], ["Ga", 0.3333, 1.0, 0.4006], ["Ga", 0.1667, 0.1667, 0.4006], ["Ga", 0.3333, 0.5, 0.4006], ["Ga", 0.5, 0.8333, 0.4006], ["Ga", 0.5, 0.3333, 0.4006], ["Ga", 0.6667, 0.6667, 0.4006], ["Ga", 0.8333, 1.0, 0.4006], ["Ga", 0.6667, 0.1667, 0.4006], ["Ga", 0.8333, 0.5, 0.4006], ["Ga", 0.0, 0.8333, 0.4006], ["Ga", 1.0, 0.3333, 0.4006], ["N", 0.0, 0.5, 0.3879], ["N", 0.1667, 0.8333, 0.3879], ["N", 0.0, 0.0, 0.3879], ["N", 0.1667, 0.3333, 0.3879], ["N", 0.3333, 0.6667, 0.3879], ["N", 0.3333, 0.1667, 0.3879], ["N", 0.5, 0.5, 0.3879], ["N", 0.6667, 0.8333, 0.3879], ["N", 0.5, 0.0, 0.3879], ["N", 0.6667, 0.3333, 0.3879], ["N", 0.8333, 0.6667, 0.3879], ["N", 0.8333, 0.1667, 0.3879], ["Ga", 0.0, 0.5, 0.3492], ["Ga", 0.1667, 0.8333, 0.3492], ["Ga", 0.0, 0.0, 0.3492], ["Ga", 0.1667, 0.3333, 0.3492], ["Ga", 0.3333, 0.6667, 0.3492], ["Ga", 0.3333, 0.1667, 0.3492], ["Ga", 0.5, 0.5, 0.3492], ["Ga", 0.6667, 0.8333, 0.3492], ["Ga", 0.5, 0.0, 0.3492], ["Ga", 0.6667, 0.3333, 0.3492], ["Ga", 0.8333, 0.6667, 0.3492], ["Ga", 0.8333, 0.1667, 0.3492], ["N", 0.1667, 0.6667, 0.3366], ["N", 0.3333, 1.0, 0.3366], ["N", 0.1667, 0.1667, 0.3366], ["N", 0.3333, 0.5, 0.3366], ["N", 0.5, 0.8333, 0.3366], ["N", 0.5, 0.3333, 0.3366], ["N", 0.6667, 0.6667, 0.3366], ["N", 0.8333, 1.0, 0.3366], ["N", 0.6667, 0.1667, 0.3366], ["N", 0.8333, 0.5, 0.3366], ["N", 0.0, 0.8333, 0.3366], ["N", 1.0, 0.3333, 0.3366], ["H", 0.3333, 1.0, 0.3164], ["H", 0.1667, 0.1667, 0.3164], ["H", 0.3333, 0.5, 0.3164], ["H", 0.5, 0.8333, 0.3164], ["H", 0.6667, 0.6667, 0.3164], ["H", 0.6667, 0.1667, 0.3164], ["H", 0.8333, 0.5, 0.3164], ["H", 0.0, 0.8333, 0.3164], ["H", 1.0, 0.3333, 0.3164], ["Ga", 0.0022, 0.5016, 1.0], ["Ga", 0.1663, 0.8325, 0.0016], ["Ga", 0.0018, 0.9986, 0.0], ["Ga", 0.1641, 0.334, 0.0002], ["Ga", 0.3318, 0.665, 0.0017], ["Ga", 0.3329, 0.1691, 0.0019], ["Ga", 0.4985, 0.4953, 0.9991], ["Ga", 0.6614, 0.8315, 0.0008], ["Ga", 0.4965, 0.0018, 0.0015], ["Ga", 0.6741, 0.3336, 0.9998], ["Ga", 0.8323, 0.6652, 0.9987], ["Ga", 0.8317, 0.1622, 0.9984], ["N", 0.1663, 0.6657, 0.0134], ["N", 0.3307, 0.0018, 0.0139], ["N", 0.1649, 0.1687, 0.0132], ["N", 0.334, 0.4993, 0.0128], ["N", 0.4974, 0.8334, 0.0136], ["N", 0.505, 0.3321, 0.0125], ["N", 0.6644, 0.6652, 0.0114], ["N", 0.8326, 0.9957, 0.0122], ["N", 0.6677, 0.1646, 0.0126], ["N", 0.8362, 0.5025, 0.0131], ["N", 0.9971, 0.8297, 0.0129], ["N", 0.9943, 0.3314, 0.0123], ["Ga", 0.1663, 0.6661, 0.0517], ["Ga", 0.3331, 0.0002, 0.0519], ["Ga", 0.1661, 0.167, 0.0515], ["Ga", 0.3338, 0.4996, 0.0512], ["Ga", 0.4999, 0.8334, 0.0517], ["Ga", 0.5014, 0.3334, 0.0511], ["Ga", 0.6667, 0.6664, 0.0506], ["Ga", 0.8336, 0.9999, 0.0509], ["Ga", 0.6676, 0.1668, 0.051], ["Ga", 0.834, 0.5008, 0.0511], ["Ga", 0.999, 0.8324, 0.0512], ["Ga", 0.9987, 0.333, 0.0509], ["N", 0.0, 0.5, 0.064], ["N", 0.1667, 0.8333, 0.064], ["N", 0.0, 0.0, 0.064], ["N", 0.1667, 0.3333, 0.064], ["N", 0.3333, 0.6667, 0.064], ["N", 0.3333, 0.1667, 0.064], ["N", 0.5, 0.5, 0.064], ["N", 0.6667, 0.8333, 0.064], ["N", 0.5, 0.0, 0.064], ["N", 0.6667, 0.3333, 0.064], ["N", 0.8333, 0.6667, 0.064], ["N", 0.8333, 0.1667, 0.064], ["Ga", 0.0, 0.5, 0.1027], ["Ga", 0.1667, 0.8333, 0.1027], ["Ga", 0.0, 0.0, 0.1027], ["Ga", 0.1667, 0.3333, 0.1027], ["Ga", 0.3333, 0.6667, 0.1027], ["Ga", 0.3333, 0.1667, 0.1027], ["Ga", 0.5, 0.5, 0.1027], ["Ga", 0.6667, 0.8333, 0.1027], ["Ga", 0.5, 0.0, 0.1027], ["Ga", 0.6667, 0.3333, 0.1027], ["Ga", 0.8333, 0.6667, 0.1027], ["Ga", 0.8333, 0.1667, 0.1027], ["N", 0.1667, 0.6667, 0.1153], ["N", 0.3333, 1.0, 0.1153], ["N", 0.1667, 0.1667, 0.1153], ["N", 0.3333, 0.5, 0.1153], ["N", 0.5, 0.8333, 0.1153], ["N", 0.5, 0.3333, 0.1153], ["N", 0.6667, 0.6667, 0.1153], ["N", 0.8333, 1.0, 0.1153], ["N", 0.6667, 0.1667, 0.1153], ["N", 0.8333, 0.5, 0.1153], ["N", 0.0, 0.8333, 0.1153], ["N", 1.0, 0.3333, 0.1153], ["Ga", 0.1667, 0.6667, 0.154], ["Ga", 0.3333, 1.0, 0.154], ["Ga", 0.1667, 0.1667, 0.154], ["Ga", 0.3333, 0.5, 0.154], ["Ga", 0.5, 0.8333, 0.154], ["Ga", 0.5, 0.3333, 0.154], ["Ga", 0.6667, 0.6667, 0.154], ["Ga", 0.8333, 1.0, 0.154], ["Ga", 0.6667, 0.1667, 0.154], ["Ga", 0.8333, 0.5, 0.154], ["Ga", 0.0, 0.8333, 0.154], ["Ga", 1.0, 0.3333, 0.154], ["N", 0.0, 0.5, 0.1667], ["N", 0.1667, 0.8333, 0.1667], ["N", 0.0, 0.0, 0.1667], ["N", 0.1667, 0.3333, 0.1667], ["N", 0.3333, 0.6667, 0.1667], ["N", 0.3333, 0.1667, 0.1667], ["N", 0.5, 0.5, 0.1667], ["N", 0.6667, 0.8333, 0.1667], ["N", 0.5, 0.0, 0.1667], ["N", 0.6667, 0.3333, 0.1667], ["N", 0.8333, 0.6667, 0.1667], ["N", 0.8333, 0.1667, 0.1667], ["Ga", 0.0, 0.5, 0.2053], ["Ga", 0.1667, 0.8333, 0.2053], ["Ga", 0.0, 0.0, 0.2053], ["Ga", 0.1667, 0.3333, 0.2053], ["Ga", 0.3333, 0.6667, 0.2053], ["Ga", 0.3333, 0.1667, 0.2053], ["Ga", 0.5, 0.5, 0.2053], ["Ga", 0.6667, 0.8333, 0.2053], ["Ga", 0.5, 0.0, 0.2053], ["Ga", 0.6667, 0.3333, 0.2053], ["Ga", 0.8333, 0.6667, 0.2053], ["Ga", 0.8333, 0.1667, 0.2053], ["N", 0.1667, 0.6667, 0.218], ["N", 0.3333, 1.0, 0.218], ["N", 0.1667, 0.1667, 0.218], ["N", 0.3333, 0.5, 0.218], ["N", 0.5, 0.8333, 0.218], ["N", 0.5, 0.3333, 0.218], ["N", 0.6667, 0.6667, 0.218], ["N", 0.8333, 1.0, 0.218], ["N", 0.6667, 0.1667, 0.218], ["N", 0.8333, 0.5, 0.218], ["N", 0.0, 0.8333, 0.218], ["N", 1.0, 0.3333, 0.218], ["H", 0.3333, 1.0, 0.2382], ["H", 0.1667, 0.1667, 0.2382], ["H", 0.3333, 0.5, 0.2382], ["H", 0.5, 0.8333, 0.2382], ["H", 0.6667, 0.6667, 0.2382], ["H", 0.6667, 0.1667, 0.2382], ["H", 0.8333, 0.5, 0.2382], ["H", 0.0, 0.8333, 0.2382], ["H", 1.0, 0.3333, 0.2382], ["O", 0.1486, 0.3535, 0.5905], ["O", 0.3896, 0.3755, 0.7416], ["O", 0.3299, 0.6934, 0.9651], ["O", 0.9744, 0.5711, 0.8716], ["O", 0.6496, 0.6259, 0.7417], ["O", 0.5757, 0.3512, 0.7064], ["Ge", 0.5651, 0.6961, 0.8529], ["Ge", 0.7575, 0.9902, 0.9427], ["O", 0.9865, 0.358, 0.6315], ["O", 0.8008, 0.1677, 0.5937], ["O", 0.936, 0.7366, 0.7596], ["O", 0.9012, 0.7762, 0.8855], ["Ge", 0.2899, 0.4571, 0.6962], ["Ge", 0.4752, 0.8523, 0.9492], ["O", 0.8421, 0.1415, 0.6813], ["O", 0.4963, 0.2201, 0.826], ["O", 0.3321, 0.3574, 0.8213], ["Ge", 0.8011, 0.771, 0.7549], ["O", 0.4055, 0.561, 0.8646], ["O", 0.145, 0.1283, 0.7376], ["O", 0.7576, 0.8227, 0.7846], ["O", 0.9772, 0.9858, 0.5905], ["O", 0.8729, 0.5195, 0.6301], ["O", 0.8685, 0.2676, 0.8753], ["O", 0.8502, 0.6248, 0.7113], ["O", 0.9284, 0.0456, 0.8726], ["O", 0.2715, 0.4798, 0.6322], ["O", 0.3096, 0.1647, 0.965], ["O", 0.0182, 0.5526, 0.9627], ["O", 0.184, 0.8498, 0.9652], ["Ge", 0.0125, 0.9604, 0.6219], ["Ge", 0.1835, 0.6806, 0.9404], ["Ge", 0.5136, 0.5077, 0.7617], ["Ge", 0.6085, 0.719, 0.8035], ["O", 0.8266, 0.3904, 0.6855], ["Ge", 0.1377, 0.489, 0.6085], ["O", 0.6912, 0.2678, 0.6378], ["O", 0.817, 0.6367, 0.9623], ["Ge", 0.8316, 0.2529, 0.7051], ["O", 0.6219, 0.9894, 0.638], ["O", 0.5535, 0.8007, 0.827], ["Ge", 0.83, 0.3387, 0.6119], ["O", 0.6866, 0.1847, 0.726], ["Ge", 0.0004, 0.2213, 0.882], ["O", 0.5173, 0.2809, 0.9263], ["O", 0.1408, 0.4421, 0.6785], ["Ge", 0.4183, 0.5658, 0.6113], ["O", 0.8443, 0.1319, 0.9629], ["Ge", 0.4282, 0.2927, 0.8046], ["O", 0.1482, 0.3224, 0.8633], ["O", 0.0179, 0.2437, 0.916], ["Sm", 0.0332, 0.5433, 0.6629], ["Ge", 0.538, 0.1775, 0.711], ["O", 0.1456, 0.366, 0.9662], ["Ge", 0.8367, 0.403, 0.8796], ["O", 0.5346, 0.0869, 0.6826], ["Ge", 0.9985, 0.6807, 0.6097], ["O", 0.3994, 0.2995, 0.8718], ["O", 0.1663, 0.534, 0.9219], ["Ge", 0.7324, 0.4816, 0.694], ["O", 0.6413, 0.6299, 0.8301], ["O", 0.5034, 0.5078, 0.59], ["O", 0.7356, 0.3423, 0.9652], ["O", 0.9846, 0.4765, 0.5886], ["Ge", 0.514, 0.2434, 0.8604], ["O", 0.4854, 0.9989, 0.9654], ["O", 0.6289, 0.8403, 0.9636], ["Ge", 0.9588, 0.6688, 0.8975], ["Ge", 0.3487, 0.1659, 0.6217], ["O", 0.4528, 0.6049, 0.688], ["Ge", 0.8413, 0.503, 0.9508], ["O", 0.8639, 0.911, 0.7323], ["O", 0.0763, 0.7357, 0.9224], ["O", 0.1027, 0.8681, 0.7173], ["O", 0.4716, 0.6117, 0.7817], ["O", 0.5657, 0.6463, 0.6336], ["Ge", 0.1632, 0.381, 0.9327], ["O", 0.4483, 0.3337, 0.6331], ["O", 0.0605, 0.596, 0.7518], ["Ge", 0.41, 0.3238, 0.9427], ["O", 0.3943, 0.1095, 0.7316], ["Ge", 0.0343, 0.9794, 0.7198], ["O", 0.0225, 0.987, 0.9643], ["O", 0.6983, 0.351, 0.591], ["O", 0.09, 0.6289, 0.7036], ["O", 0.3298, 0.1442, 0.5885], ["O", 0.3167, 0.1651, 0.7819], ["Ge", 0.0092, 0.6967, 0.7311], ["Ge", 0.5595, 0.1019, 0.6482], ["Sm", 0.4464, 0.0647, 0.917], ["O", 0.2993, 0.3539, 0.9221], ["O", 0.5632, 0.4208, 0.7849], ["O", 0.6643, 0.8569, 0.5916], ["O", 0.611, 0.9702, 0.9246], ["Ge", 0.3237, 0.3838, 0.8554], ["O", 0.2623, 0.516, 0.7271], ["Ge", 0.3161, 0.1953, 0.748], ["O", 0.2313, 0.025, 0.9194], ["Sm", 0.1243, 0.2642, 0.6525], ["O", 0.1374, 0.6386, 0.6255], ["O", 0.6814, 0.5533, 0.6673], ["Sm", 0.6569, 0.4844, 0.62], ["Ge", 0.595, 0.6557, 0.6681], ["O", 0.9126, 0.0247, 0.6405], ["O", 0.989, 0.8016, 0.634], ["O", 0.3435, 0.8186, 0.9248], ["Ge", 0.8497, 0.9881, 0.6733], ["O", 0.8379, 0.6484, 0.5915], ["O", 0.5078, 0.0005, 0.5897], ["Ge", 0.1039, 0.5142, 0.7269], ["O", 0.9767, 0.3333, 0.7252], ["O", 0.1736, 0.1064, 0.6333], ["Ge", 0.8333, 0.8887, 0.8901], ["O", 0.8366, 0.4943, 0.9141], ["O", 0.4832, 0.4665, 0.9638], ["Ge", 0.1672, 0.9904, 0.9505], ["O", 0.6591, 0.7931, 0.8803], ["O", 0.7099, 0.8244, 0.6793], ["O", 0.2717, 0.304, 0.6845], ["O", 0.3928, 0.0508, 0.6369], ["O", 0.8448, 0.9279, 0.9237], ["O", 0.4935, 0.1007, 0.8767], ["O", 0.0108, 0.0293, 0.6877], ["Ge", 0.6483, 0.9953, 0.6034], ["O", 0.6879, 0.3843, 0.8657], ["O", 0.1301, 0.8077, 0.5896], ["O", 0.3302, 0.6359, 0.5919]]}, "structure_after_r2scan": {"lattice_angstrom": [[9.567, 5.524, 0.0], [-9.567, 5.524, 0.0], [0.0, 0.0, 50.592]], "sites_fractional": [["Ga", 0.9969, 0.4979, 0.5515], ["Ga", 0.1616, 0.8315, 0.5547], ["Ga", 0.9984, 0.998, 0.5552], ["Ga", 0.1649, 0.3359, 0.5556], ["Ga", 0.3359, 0.6683, 0.5533], ["Ga", 0.3343, 0.1669, 0.5537], ["Ga", 0.4991, 0.5018, 0.5535], ["Ga", 0.6669, 0.8364, 0.5552], ["Ga", 0.4971, 0.0008, 0.5539], ["Ga", 0.67, 0.3348, 0.5547], ["Ga", 0.8348, 0.6678, 0.555], ["Ga", 0.8315, 0.1689, 0.555], ["N", 0.1674, 0.6663, 0.5419], ["N", 0.3294, 0.9973, 0.5418], ["N", 0.1659, 0.1684, 0.5432], ["N", 0.3324, 0.4994, 0.5414], ["N", 0.5003, 0.8343, 0.5414], ["N", 0.5035, 0.3367, 0.5421], ["N", 0.668, 0.6703, 0.5427], ["N", 0.833, 0.0032, 0.5426], ["N", 0.6662, 0.1679, 0.5416], ["N", 0.8328, 0.5018, 0.5408], ["N", 0.9971, 0.834, 0.5412], ["N", 0.9972, 0.33, 0.5414], ["Ga", 0.1673, 0.6674, 0.5032], ["Ga", 0.3327, 0.9992, 0.5033], ["Ga", 0.1662, 0.1669, 0.504], ["Ga", 0.3329, 0.4995, 0.5031], ["Ga", 0.5005, 0.8336, 0.5032], ["Ga", 0.5012, 0.3341, 0.5034], ["Ga", 0.6676, 0.6678, 0.5037], ["Ga", 0.8333, 0.0006, 0.5038], ["Ga", 0.667, 0.1672, 0.5033], ["Ga", 0.8326, 0.5004, 0.5028], ["Ga", 0.9993, 0.8334, 0.5032], ["Ga", 0.9995, 0.3319, 0.503], ["N", 0.0, 0.5, 0.4906], ["N", 0.1667, 0.8333, 0.4906], ["N", 0.0, 0.0, 0.4906], ["N", 0.1667, 0.3333, 0.4906], ["N", 0.3333, 0.6667, 0.4906], ["N", 0.3333, 0.1667, 0.4906], ["N", 0.5, 0.5, 0.4906], ["N", 0.6667, 0.8333, 0.4906], ["N", 0.5, 0.0, 0.4906], ["N", 0.6667, 0.3333, 0.4906], ["N", 0.8333, 0.6667, 0.4906], ["N", 0.8333, 0.1667, 0.4906], ["Ga", 0.0, 0.5, 0.4519], ["Ga", 0.1667, 0.8333, 0.4519], ["Ga", 0.0, 0.0, 0.4519], ["Ga", 0.1667, 0.3333, 0.4519], ["Ga", 0.3333, 0.6667, 0.4519], ["Ga", 0.3333, 0.1667, 0.4519], ["Ga", 0.5, 0.5, 0.4519], ["Ga", 0.6667, 0.8333, 0.4519], ["Ga", 0.5, 0.0, 0.4519], ["Ga", 0.6667, 0.3333, 0.4519], ["Ga", 0.8333, 0.6667, 0.4519], ["Ga", 0.8333, 0.1667, 0.4519], ["N", 0.1667, 0.6667, 0.4393], ["N", 0.3333, 1.0, 0.4393], ["N", 0.1667, 0.1667, 0.4393], ["N", 0.3333, 0.5, 0.4393], ["N", 0.5, 0.8333, 0.4393], ["N", 0.5, 0.3333, 0.4393], ["N", 0.6667, 0.6667, 0.4393], ["N", 0.8333, 1.0, 0.4393], ["N", 0.6667, 0.1667, 0.4393], ["N", 0.8333, 0.5, 0.4393], ["N", 0.0, 0.8333, 0.4393], ["N", 1.0, 0.3333, 0.4393], ["Ga", 0.1667, 0.6667, 0.4006], ["Ga", 0.3333, 1.0, 0.4006], ["Ga", 0.1667, 0.1667, 0.4006], ["Ga", 0.3333, 0.5, 0.4006], ["Ga", 0.5, 0.8333, 0.4006], ["Ga", 0.5, 0.3333, 0.4006], ["Ga", 0.6667, 0.6667, 0.4006], ["Ga", 0.8333, 1.0, 0.4006], ["Ga", 0.6667, 0.1667, 0.4006], ["Ga", 0.8333, 0.5, 0.4006], ["Ga", 0.0, 0.8333, 0.4006], ["Ga", 1.0, 0.3333, 0.4006], ["N", 0.0, 0.5, 0.3879], ["N", 0.1667, 0.8333, 0.3879], ["N", 0.0, 0.0, 0.3879], ["N", 0.1667, 0.3333, 0.3879], ["N", 0.3333, 0.6667, 0.3879], ["N", 0.3333, 0.1667, 0.3879], ["N", 0.5, 0.5, 0.3879], ["N", 0.6667, 0.8333, 0.3879], ["N", 0.5, 0.0, 0.3879], ["N", 0.6667, 0.3333, 0.3879], ["N", 0.8333, 0.6667, 0.3879], ["N", 0.8333, 0.1667, 0.3879], ["Ga", 0.0, 0.5, 0.3492], ["Ga", 0.1667, 0.8333, 0.3492], ["Ga", 0.0, 0.0, 0.3492], ["Ga", 0.1667, 0.3333, 0.3492], ["Ga", 0.3333, 0.6667, 0.3492], ["Ga", 0.3333, 0.1667, 0.3492], ["Ga", 0.5, 0.5, 0.3492], ["Ga", 0.6667, 0.8333, 0.3492], ["Ga", 0.5, 0.0, 0.3492], ["Ga", 0.6667, 0.3333, 0.3492], ["Ga", 0.8333, 0.6667, 0.3492], ["Ga", 0.8333, 0.1667, 0.3492], ["N", 0.1667, 0.6667, 0.3366], ["N", 0.3333, 1.0, 0.3366], ["N", 0.1667, 0.1667, 0.3366], ["N", 0.3333, 0.5, 0.3366], ["N", 0.5, 0.8333, 0.3366], ["N", 0.5, 0.3333, 0.3366], ["N", 0.6667, 0.6667, 0.3366], ["N", 0.8333, 1.0, 0.3366], ["N", 0.6667, 0.1667, 0.3366], ["N", 0.8333, 0.5, 0.3366], ["N", 0.0, 0.8333, 0.3366], ["N", 1.0, 0.3333, 0.3366], ["H", 0.3333, 1.0, 0.3164], ["H", 0.1667, 0.1667, 0.3164], ["H", 0.3333, 0.5, 0.3164], ["H", 0.5, 0.8333, 0.3164], ["H", 0.6667, 0.6667, 0.3164], ["H", 0.6667, 0.1667, 0.3164], ["H", 0.8333, 0.5, 0.3164], ["H", 0.0, 0.8333, 0.3164], ["H", 1.0, 0.3333, 0.3164], ["Ga", 0.0036, 0.5022, 0.0], ["Ga", 0.1675, 0.8336, 0.0013], ["Ga", 0.0033, 0.9993, 0.0001], ["Ga", 0.1651, 0.3336, 0.0003], ["Ga", 0.3324, 0.6649, 0.0018], ["Ga", 0.3345, 0.1692, 0.0016], ["Ga", 0.4996, 0.495, 0.999], ["Ga", 0.6626, 0.8313, 0.0011], ["Ga", 0.4974, 0.0012, 0.0012], ["Ga", 0.6753, 0.3339, 0.9998], ["Ga", 0.8338, 0.666, 0.9989], ["Ga", 0.8328, 0.162, 0.9985], ["N", 0.1673, 0.6666, 0.0133], ["N", 0.3324, 0.0022, 0.0138], ["N", 0.1669, 0.169, 0.0132], ["N", 0.3351, 0.4992, 0.0127], ["N", 0.4983, 0.8331, 0.0135], ["N", 0.5061, 0.3321, 0.0125], ["N", 0.6655, 0.6648, 0.0115], ["N", 0.8339, 0.9961, 0.0123], ["N", 0.6687, 0.1647, 0.0124], ["N", 0.8378, 0.5028, 0.013], ["N", 0.9985, 0.8305, 0.0129], ["N", 0.9957, 0.3319, 0.0122], ["Ga", 0.1663, 0.6665, 0.0517], ["Ga", 0.3333, 0.0004, 0.0518], ["Ga", 0.1664, 0.167, 0.0515], ["Ga", 0.3338, 0.4996, 0.0512], ["Ga", 0.4998, 0.8335, 0.0518], ["Ga", 0.5014, 0.3333, 0.0511], ["Ga", 0.6668, 0.6661, 0.0507], ["Ga", 0.8338, 0.9999, 0.051], ["Ga", 0.6675, 0.1668, 0.051], ["Ga", 0.8342, 0.5008, 0.0512], ["Ga", 0.9991, 0.8326, 0.0512], ["Ga", 0.9988, 0.333, 0.0509], ["N", 0.0, 0.5, 0.064], ["N", 0.1667, 0.8333, 0.064], ["N", 0.0, 0.0, 0.064], ["N", 0.1667, 0.3333, 0.064], ["N", 0.3333, 0.6667, 0.064], ["N", 0.3333, 0.1667, 0.064], ["N", 0.5, 0.5, 0.064], ["N", 0.6667, 0.8333, 0.064], ["N", 0.5, 0.0, 0.064], ["N", 0.6667, 0.3333, 0.064], ["N", 0.8333, 0.6667, 0.064], ["N", 0.8333, 0.1667, 0.064], ["Ga", 0.0, 0.5, 0.1027], ["Ga", 0.1667, 0.8333, 0.1027], ["Ga", 0.0, 0.0, 0.1027], ["Ga", 0.1667, 0.3333, 0.1027], ["Ga", 0.3333, 0.6667, 0.1027], ["Ga", 0.3333, 0.1667, 0.1027], ["Ga", 0.5, 0.5, 0.1027], ["Ga", 0.6667, 0.8333, 0.1027], ["Ga", 0.5, 0.0, 0.1027], ["Ga", 0.6667, 0.3333, 0.1027], ["Ga", 0.8333, 0.6667, 0.1027], ["Ga", 0.8333, 0.1667, 0.1027], ["N", 0.1667, 0.6667, 0.1153], ["N", 0.3333, 1.0, 0.1153], ["N", 0.1667, 0.1667, 0.1153], ["N", 0.3333, 0.5, 0.1153], ["N", 0.5, 0.8333, 0.1153], ["N", 0.5, 0.3333, 0.1153], ["N", 0.6667, 0.6667, 0.1153], ["N", 0.8333, 1.0, 0.1153], ["N", 0.6667, 0.1667, 0.1153], ["N", 0.8333, 0.5, 0.1153], ["N", 0.0, 0.8333, 0.1153], ["N", 1.0, 0.3333, 0.1153], ["Ga", 0.1667, 0.6667, 0.154], ["Ga", 0.3333, 1.0, 0.154], ["Ga", 0.1667, 0.1667, 0.154], ["Ga", 0.3333, 0.5, 0.154], ["Ga", 0.5, 0.8333, 0.154], ["Ga", 0.5, 0.3333, 0.154], ["Ga", 0.6667, 0.6667, 0.154], ["Ga", 0.8333, 1.0, 0.154], ["Ga", 0.6667, 0.1667, 0.154], ["Ga", 0.8333, 0.5, 0.154], ["Ga", 0.0, 0.8333, 0.154], ["Ga", 1.0, 0.3333, 0.154], ["N", 0.0, 0.5, 0.1667], ["N", 0.1667, 0.8333, 0.1667], ["N", 0.0, 0.0, 0.1667], ["N", 0.1667, 0.3333, 0.1667], ["N", 0.3333, 0.6667, 0.1667], ["N", 0.3333, 0.1667, 0.1667], ["N", 0.5, 0.5, 0.1667], ["N", 0.6667, 0.8333, 0.1667], ["N", 0.5, 0.0, 0.1667], ["N", 0.6667, 0.3333, 0.1667], ["N", 0.8333, 0.6667, 0.1667], ["N", 0.8333, 0.1667, 0.1667], ["Ga", 0.0, 0.5, 0.2053], ["Ga", 0.1667, 0.8333, 0.2053], ["Ga", 0.0, 0.0, 0.2053], ["Ga", 0.1667, 0.3333, 0.2053], ["Ga", 0.3333, 0.6667, 0.2053], ["Ga", 0.3333, 0.1667, 0.2053], ["Ga", 0.5, 0.5, 0.2053], ["Ga", 0.6667, 0.8333, 0.2053], ["Ga", 0.5, 0.0, 0.2053], ["Ga", 0.6667, 0.3333, 0.2053], ["Ga", 0.8333, 0.6667, 0.2053], ["Ga", 0.8333, 0.1667, 0.2053], ["N", 0.1667, 0.6667, 0.218], ["N", 0.3333, 1.0, 0.218], ["N", 0.1667, 0.1667, 0.218], ["N", 0.3333, 0.5, 0.218], ["N", 0.5, 0.8333, 0.218], ["N", 0.5, 0.3333, 0.218], ["N", 0.6667, 0.6667, 0.218], ["N", 0.8333, 1.0, 0.218], ["N", 0.6667, 0.1667, 0.218], ["N", 0.8333, 0.5, 0.218], ["N", 0.0, 0.8333, 0.218], ["N", 1.0, 0.3333, 0.218], ["H", 0.3333, 1.0, 0.2382], ["H", 0.1667, 0.1667, 0.2382], ["H", 0.3333, 0.5, 0.2382], ["H", 0.5, 0.8333, 0.2382], ["H", 0.6667, 0.6667, 0.2382], ["H", 0.6667, 0.1667, 0.2382], ["H", 0.8333, 0.5, 0.2382], ["H", 0.0, 0.8333, 0.2382], ["H", 1.0, 0.3333, 0.2382], ["O", 0.1602, 0.3642, 0.5912], ["O", 0.3797, 0.3797, 0.7421], ["O", 0.3291, 0.6894, 0.9651], ["O", 0.9711, 0.57, 0.8712], ["O", 0.6344, 0.6346, 0.7424], ["O", 0.5725, 0.3558, 0.7072], ["Ge", 0.5519, 0.6811, 0.8554], ["Ge", 0.7589, 0.9874, 0.9431], ["O", 0.9945, 0.3658, 0.6311], ["O", 0.8042, 0.1688, 0.594], ["O", 0.9125, 0.7246, 0.7626], ["O", 0.9102, 0.7826, 0.8855], ["Ge", 0.2939, 0.4656, 0.6991], ["Ge", 0.4764, 0.8479, 0.9489], ["O", 0.829, 0.1393, 0.6828], ["O", 0.506, 0.2298, 0.8248], ["O", 0.3273, 0.3547, 0.8217], ["Ge", 0.7864, 0.7712, 0.7574], ["O", 0.3945, 0.5439, 0.8672], ["O", 0.137, 0.1314, 0.7398], ["O", 0.7389, 0.8182, 0.7872], ["O", 0.9693, 0.9871, 0.5907], ["O", 0.8725, 0.5192, 0.6297], ["O", 0.8626, 0.2667, 0.8772], ["O", 0.8421, 0.6274, 0.7135], ["O", 0.9067, 0.0372, 0.8728], ["O", 0.2874, 0.5115, 0.6316], ["O", 0.3159, 0.1654, 0.9645], ["O", 0.0208, 0.5506, 0.9622], ["O", 0.184, 0.8528, 0.9651], ["Ge", 0.0018, 0.9547, 0.622], ["Ge", 0.1852, 0.6709, 0.9396], ["Ge", 0.5009, 0.5129, 0.7624], ["Ge", 0.5893, 0.7114, 0.8057], ["O", 0.8242, 0.3946, 0.6865], ["Ge", 0.1417, 0.4973, 0.6086], ["O", 0.6909, 0.2713, 0.6379], ["O", 0.8248, 0.6416, 0.9623], ["Ge", 0.8283, 0.2563, 0.7061], ["O", 0.626, 0.9926, 0.6383], ["O", 0.5354, 0.7881, 0.8306], ["Ge", 0.8359, 0.3452, 0.6122], ["O", 0.683, 0.192, 0.727], ["Ge", 0.9899, 0.2136, 0.8824], ["O", 0.5211, 0.2846, 0.925], ["O", 0.1556, 0.4522, 0.6786], ["Ge", 0.4342, 0.6001, 0.6105], ["O", 0.8414, 0.1314, 0.9628], ["Ge", 0.4288, 0.298, 0.8046], ["O", 0.1354, 0.3065, 0.8625], ["O", 0.0171, 0.2327, 0.9162], ["Sm", 0.0416, 0.5537, 0.6639], ["Ge", 0.5345, 0.1823, 0.7116], ["O", 0.1478, 0.3586, 0.9659], ["Ge", 0.8328, 0.4043, 0.8801], ["O", 0.5313, 0.0923, 0.6831], ["Ge", 0.9961, 0.6831, 0.6095], ["O", 0.3868, 0.2797, 0.8709], ["O", 0.1641, 0.5237, 0.9213], ["Ge", 0.7305, 0.4854, 0.6953], ["O", 0.6238, 0.6175, 0.8311], ["O", 0.506, 0.5218, 0.5906], ["O", 0.7354, 0.3444, 0.965], ["O", 0.9884, 0.4796, 0.5882], ["Ge", 0.5146, 0.241, 0.8594], ["O", 0.4863, 0.9938, 0.9652], ["O", 0.6303, 0.8378, 0.9638], ["Ge", 0.9629, 0.6705, 0.8973], ["Ge", 0.3472, 0.1573, 0.6214], ["O", 0.4575, 0.6126, 0.6898], ["Ge", 0.8438, 0.5049, 0.9508], ["O", 0.8566, 0.9155, 0.736], ["O", 0.0844, 0.7324, 0.9215], ["O", 0.0938, 0.8685, 0.7226], ["O", 0.4529, 0.6092, 0.7834], ["O", 0.5725, 0.6564, 0.6348], ["Ge", 0.1624, 0.3724, 0.9325], ["O", 0.4148, 0.3226, 0.6359], ["O", 0.048, 0.592, 0.7546], ["Ge", 0.4147, 0.3253, 0.9424], ["O", 0.3858, 0.1137, 0.7309], ["Ge", 0.0249, 0.9801, 0.7227], ["O", 0.0258, 0.994, 0.9643], ["O", 0.7026, 0.3514, 0.5909], ["O", 0.0837, 0.6327, 0.7066], ["O", 0.3731, 0.1822, 0.5885], ["O", 0.3189, 0.1695, 0.7819], ["Ge", 0.9956, 0.694, 0.7346], ["Ge", 0.5647, 0.1049, 0.6491], ["Sm", 0.4463, 0.0617, 0.9159], ["O", 0.3021, 0.3523, 0.9217], ["O", 0.5589, 0.4298, 0.7846], ["O", 0.6547, 0.852, 0.592], ["O", 0.6138, 0.9657, 0.9244], ["Ge", 0.3128, 0.3697, 0.8561], ["O", 0.261, 0.5272, 0.7291], ["Ge", 0.3106, 0.1993, 0.7483], ["O", 0.2257, 0.0224, 0.9188], ["Sm", 0.1781, 0.2875, 0.65], ["O", 0.1385, 0.6488, 0.6243], ["O", 0.6812, 0.558, 0.6683], ["Sm", 0.6465, 0.4779, 0.6209], ["Ge", 0.5991, 0.6653, 0.6696], ["O", 0.9178, 0.03, 0.6416], ["O", 0.9767, 0.7957, 0.6342], ["O", 0.3453, 0.8092, 0.9242], ["Ge", 0.8553, 0.9988, 0.6743], ["O", 0.836, 0.6475, 0.5911], ["O", 0.5106, 0.0037, 0.5897], ["Ge", 0.099, 0.5182, 0.7293], ["O", 0.9772, 0.337, 0.7253], ["O", 0.171, 0.0883, 0.6316], ["Ge", 0.8277, 0.8814, 0.8909], ["O", 0.8371, 0.4978, 0.9143], ["O", 0.4895, 0.4669, 0.9636], ["Ge", 0.168, 0.9921, 0.9504], ["O", 0.6525, 0.7728, 0.8825], ["O", 0.7138, 0.8341, 0.6801], ["O", 0.2835, 0.3134, 0.6885], ["O", 0.3981, 0.0489, 0.6367], ["O", 0.8447, 0.9217, 0.9244], ["O", 0.4985, 0.097, 0.8744], ["O", 0.008, 0.0282, 0.6903], ["Ge", 0.6508, 0.9992, 0.6036], ["O", 0.6832, 0.3864, 0.8666], ["O", 0.1254, 0.8182, 0.5897], ["O", 0.3356, 0.6534, 0.5906]]}, "definitions": "The barrier for holes is the channel's valence edge less the insulator's, and that for electrons is the insulator's conduction edge less the channel's. By our own rule, the glass's valence edge passes over one filled level for every 20 anions, which in oxides usually puts it 0.2 to 0.7 eV under the highest, and with nitrogen can put it further. Its conduction edge passes over up to as many empty levels that are spread over fewer than ten atoms.", "run_times": ["r²SCAN and HSE06 on the channel's crystal in our DFT code (4 atoms): 11 s on 16 vCPUs (Intel Xeon).", "melt, quench and vibrations of the glass with PET-MAD, 6 runs (112 atoms): 1,906 to 2,384 s each on 4 vCPUs (AMD EPYC).", "r²SCAN relaxation of the glass in our DFT code, 6 runs (112 atoms): 360 to 1,316 s each on 16 vCPUs (Intel Xeon).", "levels of the glass in our DFT code, once with HSE06 and twice with dielectric-dependent PBE0, 6 runs (112 atoms): 482 to 1,051 s each on 16 vCPUs (AMD EPYC, Intel Xeon).", "melt and quench of the insulator on the channel with PET-MAD, 10 runs (295 atoms): 1,240 to 2,036 s each on 16 vCPUs (AMD EPYC).", "r²SCAN relaxation of the stack in our DFT code, 10 runs (385 atoms): 496 to 1,455 s each on 16 vCPUs (Intel Xeon)."]}